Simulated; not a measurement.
{"formula": "BaRuAuP", "space_group": "P4/nmm", "property": "plasma frequency and Fermi velocity", "method": {"name": "r²SCAN", "program": "The DFT code and BoltzTraP2 26.3.1", "known_error": "In our tests on 28 metals, its plasma frequencies missed the measured ones by 13% in the median and were mostly too high, most of all in the magnets Fe and FeSn, at 1.7 and 2.6 times the measured."}, "notes": ["BoltzTraP2 interpolated the bands from 288 irreducible k-points. The sums over the Fermi surface are at 300 K, without spin–orbit coupling. The plasma frequency is Drude's, unscreened. All electrons are taken to have one mean free path λ, which isn't calculated. Correlations that make electrons heavier are left out."], "values": {"plasma_frequency_eV": 3.46, "rms_fermi_velocity_1e5_m_per_s": 5.42, "resistivity_times_mean_free_path_1e-16_ohm_m2": 24.9, "lowest_plasma_frequency_eV": 1.82, "highest_plasma_frequency_eV": 4.04, "resistivity_times_mean_free_path_along_best_axis_1e-16_ohm_m2": 19.2, "resistivity_times_mean_free_path_along_worst_axis_1e-16_ohm_m2": 61.9}, "structure": {"origin_choice": 2, "cell": {"a": 4.025, "c": 11.32}, "sites": [["Ba", "2c", 0.25, 0.25, 0.2604], ["Ru", "2a", 0.75, 0.25, 0], ["Au", "2b", 0.75, 0.25, 0.5], ["P", "2c", 0.25, 0.25, 0.8982]], "relaxed_in": "r²SCAN", "starting_structure": "a calculated one from the Alexandria database"}, "ground_state": {"method": "r²SCAN", "program": "dft", "energy_above_hull_meV_per_atom": 83, "magnetic_order": "none"}, "notes_on_the_results": {"notes": ["The plasma frequency is 4.04 eV in the ab plane and 1.82 along c, with a root mean square of 3.46. On their own k-mesh, these sums have 0.36 states per eV and atom at the Fermi level.", "The resistivity times λ is 19.2 × 10⁻¹⁶ Ω m² in the ab plane and 61.9 along c, with a harmonic mean of 24.9."]}, "run_times": {"this_property": ["r²SCAN single point with band energies, 2 runs (8 atoms, 256 k-points): 15 s (bands at 50 k-points) and 21 s (bands at 115 k-points) on 4 vCPUs.", "r²SCAN single point with band energies, 3 runs (8 atoms, 256 k-points): from 8 s (bands at 288 k-points) to 18 s (bands at 320 k-points) on 16 vCPUs, summing to 37 s.", "BoltzTraP2, band interpolation and Boltzmann transport, 3 runs (8 atoms, 6 bands): from 5 s (50 irreducible k-points) to 6 s (288 irreducible k-points) on 4 vCPUs (AMD EPYC), summing to 16 s.", "Together these used 13 vCPU-minutes."]}}